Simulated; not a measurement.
{"formula": "SnNbI6", "space_group": "C2/m", "property": "effective masses", "method": {"name": "r²SCAN+rVV10 without spin–orbit coupling or phonons, as the bare bands' conductivity masses, averaged over each edge's carriers at 300 K", "program": "The DFT code and BoltzTraP2 26.3.1", "known_error": "We have no test on magnets or on bands as narrow as its holes', whose masses depend strongly on the functional, and whose real carriers often hop as small polarons."}, "notes": ["A carrier's mass is the harmonic mean over directions.", "The distance to the next band is the least at one k-point, among the states within 0.1 eV of the edge.", "The masses are averaged over magnetic domains.", "Spin–orbit coupling on its heavy atoms can change the masses markedly.", "The moments are held in their order, which a real crystal may have lost at 300 K. Another order, even of nearly the same energy, can halve or double a heavy mass.", "The remaining notes are on the crystal's structure and ground state.", "Without a U, the gap in r²SCAN+rVV10 of a compound with moments on an open d shell can be several times too narrow.", "r²SCAN+rVV10 can choose the wrong magnetic order, or give one to a crystal that really has none."], "caution": "Some of these results are doubtful; see the notes after them.", "values": {"electron_mass_mₑ": 3.0, "electron_masses_by_direction_mₑ": {"along b": 1.9, "at 2° from [10−1]": 3.3, "at 6° from [101]": 5.5}, "electron_density_of_states_mass_mₑ": 3.0, "effective_density_of_conduction_states_at_300_K_per_cm3": 1.3e+20, "distance_to_the_next_conduction_band_of_its_spin_eV": 0.05, "hole_mass_mₑ": 10, "hole_masses_by_direction_mₑ": {"along b": 7.9, "along [10−1]": 9.4, "at 4° from [101]": 15}, "hole_density_of_states_mass_mₑ": 10, "effective_density_of_valence_states_at_300_K_per_cm3": 8.3e+20, "distance_to_the_next_valence_band_of_its_spin_eV": 0.0}, "structure": {"cell": {"a": 7.063, "b": 12.449, "c": 7.627, "beta": 83.97}, "sites": [["Sn", "2a", 0, 0, 0], ["Nb", "2c", 0, 0, 0.5], ["I", "4i", 0.3239, 0, 0.2448], ["I", "8j", 0.1625, 0.1572, 0.701]], "relaxed_in": "r²SCAN+rVV10", "starting_structure": "a calculated one from the Alexandria database"}, "ground_state": {"method": "r²SCAN+rVV10", "program": "dft", "energy_above_hull_meV_per_atom": 59, "magnetic_order": "antiferromagnetic"}, "notes_on_the_results": {"notes": ["The gap of these bands, 0.42 eV, is well under HSE06's, 0.86, so their edges may be other states than the real ones, or have other shapes.", "The magnetic cell is twice as large as the crystal's primitive cell. That folds the bands, so the next band can be the same one, brought from another wavevector.", "The remaining notes are on the crystal's structure and ground state.", "The crystal's relaxation moved far from the starting structure."]}, "run_times": {"this_property": ["r²SCAN+rVV10 single point with band energies, 7 runs (16 atoms, 72 k-points, spin-polarised): from 32 s (bands at 1 k-point) to 9.7 min (bands at 320 k-points) on 16 vCPUs, summing to 18 min.", "BoltzTraP2, band interpolation and Boltzmann transport (16 atoms, 8 bands, 647 irreducible k-points): 28 s on 4 vCPUs (Intel Xeon).", "Together these used 4.9 vCPU-hours."]}}